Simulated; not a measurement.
{"formula": "Zr2Ru5InSi2", "space_group": "P4/mbm", "property": "optical response and colour of a metal", "method": {"name": "r²SCAN", "program": "dft", "known_error": "In our tests on 21 metals, its reflectance near 633 nm missed the measured one by 4 percentage points in the median, but by 19 to 28 in copper, TiN and AuAl₂, and in an earlier test by 38 in VN."}, "notes": ["The spectrum is that of independent particles, without local fields or spin–orbit coupling. The free electrons' damping isn't calculated, but taken as 0.1 eV. The transitions between bands are smeared by 0.1 eV, and their lifetimes, which would smooth peaks and dips, are left out.", "A reflectance is a flat surface's at normal incidence, and the colour is that of its mirror reflection in daylight. They and ε are means over polarisations. The film is free-standing and has that mean ε, and the sunlight is AM1.5G. The sphere is far smaller than the wavelength, and a value for a range is a mean over photon energy.", "The lowest plasmon is taken as the first energy at which ε₁ rises through zero with an ε₂ under 2, or under 5 if that zero is sharp. The strongest peak of energy loss can lie far higher. Over 8 eV ε₁ often grazes zero, so the plasmon can be many eV wide, and another zero could have counted. Its energy hasn't been tested against measurement."], "values": {"unscreened_plasma_energy_of_free_electrons_eV": 2.28, "least_unscreened_plasma_energy_over_polarisations_eV": 1.42, "polarisation_of_plasmon_and_onset": "along c", "lowest_plasmon_eV": 20.25, "interband_onset_eV": null, "reflectance_percent": {"450 nm": 52, "550 nm": 51, "633 nm": 52, "650 nm": 52}, "permittivity_at_633_nm": {"ε1": 13, "ε2": 23}, "interband_ε2": {"0.5 eV": 25, "0.75 eV": 12, "1 eV": 10, "1.25 eV": 15, "1.5 eV": 22, "2 eV": 23, "3 eV": 21, "5 eV": 10}, "colour_CIELAB": {"L*": 77, "a*": 0, "b*": 0, "C*": 0}, "sunlight_absorbed_by_an_opaque_piece_percent": 49, "daylight_through_a_10_nm_film_percent": 18, "width_of_hyperbolic_range_eV": 0.0, "absorption_of_a_small_sphere_in_water_um2_per_um3": {"400 to 700 nm": 9.2, "700 to 1350 nm": 2.9}, "mean_interband_ε2_from_800_to_2500_nm": 15}, "structure": {"cell": {"a": 9.79, "c": 3.262}, "sites": [["Zr", "4g", 0.1745, 0.6745, 0], ["Ru", "2c", 0, 0.5, 0.5], ["Ru", "8j", 0.069, 0.2143, 0.5], ["In", "2a", 0, 0, 0], ["Si", "4g", 0.3748, 0.8748, 0]], "relaxed_in": "r²SCAN", "starting_structure": "a calculated one from the Alexandria database"}, "ground_state": {"method": "r²SCAN", "program": "dft", "energy_above_hull_meV_per_atom": 0, "magnetic_order": "none"}, "notes_on_the_results": {"notes": ["The free electrons' plasma energy is 2.28 eV (1.4 across c and 3.4 along c). The plasmon is given for light polarised along c, where the crystal conducts best. That polarisation's ε₁ first rises through zero at 0.86 eV, but with an ε₂ of 7.1 that is too damped to count as a plasmon. The lowest zero that is sharp, or has little loss, is the plasmon at 20.25 eV.", "Up to 8 eV, the mean ε₂ of the transitions between bands has a local peak of 24 at 1.7 eV. For light polarised along c, the ε₂ of the transitions between bands is already over 1 at 0.3 eV, the lowest energy that is looked at, so no onset is given. A clear window, in which it stays under 1 just above the plasmon, is looked for only where the plasmon lies under 5 eV.", "Between 0.5 and 5 eV, a small sphere of it in water absorbs with its most prominent peak at 0.83 eV, where its cross-section for each volume is 5.4 μm² per μm³ and ε is −2.6 + 7.5i for the polarisation that absorbs most. By 5 eV that cross-section has risen further, to 51. The sphere's plasmon needs ε₁ near −3.5 and a small ε₂.", "From 5.83 eV to 6.37 eV, ε₁ is negative for one polarisation and positive for another, and that is the widest of several such stretches. But to count as hyperbolic it has to be larger in size than ε₂ in both, and no such range is 0.05 eV wide. Within that stretch it comes nearest at 5.92 eV, where ε is 0.48 + 7.2i across c and −0.65 + 9.4i along c."]}, "run_times": {"this_property": ["r²SCAN single point with independent-particle optics (20 atoms, 224 k-points, 112-point k-mesh for the optics, 290 bands, k·p interpolation between the k-points): 4.0 min on 4 vCPUs (AMD EPYC)."]}}